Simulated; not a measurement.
{"series": "The cleavage of B2 RuTi", "what_changes": "the plane", "about": "These values are gathered from the members' own records, and the series may have further members that aren't given here. A pair of members is compared in the methods that have both. The methods disagree on it if two put it in opposite orders, each by more than any stated margin, and it's otherwise too close to tell if one is within that margin. Signs are counted likewise. A percentage is null where the mean size is within the margin. Agreement between methods doesn't show that they're right.", "quantities": [{"quantity": "the lowest relaxed work of separation, in J/m²", "methods_and_checks": ["The work of separation is the energy to part the crystal at a cut, per unit area, and so is the sum of the two new faces' energies. The rigid one moves the two sides apart with no atom relaxed, and the traction is its slope with the opening. r²SCAN relaxed a member in VASP 6.6.1 (a patched build), and any other functional is a single point on its structures, strained to its own lattice but for HSE06 and r²SCAN+rVV10. The main method missed its check against published measurements, most of them taken from abstracts or at second hand: Griffith's toughness was off by 64% (1.3 MPa√m) at the median of 12 measured planes of metallic crystals, and too low in 9, as plastic flow adds to the real one, and the order was right in 60% of the pairs whose measurements differ by over 30%. The plane of lowest toughness was one that is seen to cleave most readily in 36 of 47 crystals."], "members": [{"member": "(1 0 0)", "note": "From either of two starts, a single point for PBEsol's value kept under half the moments of the state that it repeats, so it may be another magnetic state's. r²SCAN gave the host's atoms at the faces moments of up to 0.76 μB, though the crystal isn't a magnet. It tends to overstate metals' magnetism.", "r2SCAN": 6.03, "PBEsol": 6.31, "RPBE": 5.08, "r2SCAN+rVV10": 6.7}, {"member": "(1 1 0)", "r2SCAN": 5.59, "PBEsol": 5.71, "RPBE": 4.72, "r2SCAN+rVV10": 6.2}, {"member": "(1 1 1)", "note": "From either of two starts, a single point for PBEsol's value kept under half the moments of the state that it repeats, so it may be another magnetic state's. From either of two starts, a single point for RPBE's value kept under half the moments of the state that it repeats, so it may be another magnetic state's. r²SCAN gave the host's atoms at the faces moments of up to 0.24 μB, though the crystal isn't a magnet. It tends to overstate metals' magnetism.", "r2SCAN": 6.2, "PBEsol": 6.37, "RPBE": 5.28, "r2SCAN+rVV10": 6.83}], "agreement": {"margin": 0.03, "all methods": {"on_each_member's_sign": {"agree": 3, "disagree": 0}, "on_each_pair's_order": {"agree": 3, "disagree": 0}}, "PBEsol against r2SCAN": {"on_each_member's_sign": {"agree": 3, "disagree": 0}, "on_each_pair's_order": {"agree": 3, "disagree": 0}, "mean_difference": 0.19, "mean_absolute_difference_as_percent_of_the_mean_size": 3.2, "mean_absolute_difference_in_changes_between_members_as_percent_of_their_mean_size": 26.2}, "RPBE against r2SCAN": {"on_each_member's_sign": {"agree": 3, "disagree": 0}, "on_each_pair's_order": {"agree": 3, "disagree": 0}, "mean_difference": -0.913, "mean_absolute_difference_as_percent_of_the_mean_size": 15.4, "mean_absolute_difference_in_changes_between_members_as_percent_of_their_mean_size": 13.1}, "r2SCAN+rVV10 against r2SCAN": {"on_each_member's_sign": {"agree": 3, "disagree": 0}, "on_each_pair's_order": {"agree": 3, "disagree": 0}, "mean_difference": 0.637, "mean_absolute_difference_as_percent_of_the_mean_size": 10.7, "mean_absolute_difference_in_changes_between_members_as_percent_of_their_mean_size": 9.8}}}, {"quantity": "the rigid work of separation, in J/m²", "methods_and_checks": ["The work of separation is the energy to part the crystal at a cut, per unit area, and so is the sum of the two new faces' energies. The rigid one moves the two sides apart with no atom relaxed, and the traction is its slope with the opening. r²SCAN relaxed a member in VASP 6.6.1 (a patched build), and any other functional is a single point on its structures, strained to its own lattice but for HSE06 and r²SCAN+rVV10. The main method missed its check against published measurements, most of them taken from abstracts or at second hand: Griffith's toughness was off by 64% (1.3 MPa√m) at the median of 12 measured planes of metallic crystals, and too low in 9, as plastic flow adds to the real one, and the order was right in 60% of the pairs whose measurements differ by over 30%. The plane of lowest toughness was one that is seen to cleave most readily in 36 of 47 crystals."], "members": [{"member": "(1 0 0)", "note": "From either of two starts, a single point for PBEsol's value kept under half the moments of the state that it repeats, so it may be another magnetic state's. r²SCAN gave the host's atoms at the faces moments of up to 0.76 μB, though the crystal isn't a magnet. It tends to overstate metals' magnetism.", "r2SCAN": 6.97, "PBEsol": 7.21, "RPBE": 6.01, "r2SCAN+rVV10": 7.6}, {"member": "(1 1 0)", "r2SCAN": 5.89, "PBEsol": 5.98, "RPBE": 4.97, "r2SCAN+rVV10": 6.51}, {"member": "(1 1 1)", "note": "From either of two starts, a single point for PBEsol's value kept under half the moments of the state that it repeats, so it may be another magnetic state's. From either of two starts, a single point for RPBE's value kept under half the moments of the state that it repeats, so it may be another magnetic state's. r²SCAN gave the host's atoms at the faces moments of up to 0.24 μB, though the crystal isn't a magnet. It tends to overstate metals' magnetism.", "r2SCAN": 6.65, "PBEsol": 6.82, "RPBE": 5.67, "r2SCAN+rVV10": 7.29}], "agreement": {"margin": 0.03, "all methods": {"on_each_member's_sign": {"agree": 3, "disagree": 0}, "on_each_pair's_order": {"agree": 3, "disagree": 0}}, "PBEsol against r2SCAN": {"on_each_member's_sign": {"agree": 3, "disagree": 0}, "on_each_pair's_order": {"agree": 3, "disagree": 0}, "mean_difference": 0.167, "mean_absolute_difference_as_percent_of_the_mean_size": 2.6, "mean_absolute_difference_in_changes_between_members_as_percent_of_their_mean_size": 13.9}, "RPBE against r2SCAN": {"on_each_member's_sign": {"agree": 3, "disagree": 0}, "on_each_pair's_order": {"agree": 3, "disagree": 0}, "mean_difference": -0.953, "mean_absolute_difference_as_percent_of_the_mean_size": 14.7, "mean_absolute_difference_in_changes_between_members_as_percent_of_their_mean_size": 5.6}, "r2SCAN+rVV10 against r2SCAN": {"on_each_member's_sign": {"agree": 3, "disagree": 0}, "on_each_pair's_order": {"agree": 3, "disagree": 0}, "mean_difference": 0.63, "mean_absolute_difference_as_percent_of_the_mean_size": 9.7, "mean_absolute_difference_in_changes_between_members_as_percent_of_their_mean_size": 1.9}}}, {"quantity": "the peak of the rigid traction, in GPa", "methods_and_checks": ["The work of separation is the energy to part the crystal at a cut, per unit area, and so is the sum of the two new faces' energies. The rigid one moves the two sides apart with no atom relaxed, and the traction is its slope with the opening. r²SCAN relaxed a member in VASP 6.6.1 (a patched build), and any other functional is a single point on its structures, strained to its own lattice but for HSE06 and r²SCAN+rVV10. The main method missed its check against published measurements, most of them taken from abstracts or at second hand: Griffith's toughness was off by 64% (1.3 MPa√m) at the median of 12 measured planes of metallic crystals, and too low in 9, as plastic flow adds to the real one, and the order was right in 60% of the pairs whose measurements differ by over 30%. The plane of lowest toughness was one that is seen to cleave most readily in 36 of 47 crystals."], "members": [{"member": "(1 0 0)", "note": "From either of two starts, a single point for PBEsol's value kept under half the moments of the state that it repeats, so it may be another magnetic state's. r²SCAN gave the host's atoms at the faces moments of up to 0.76 μB, though the crystal isn't a magnet. It tends to overstate metals' magnetism.", "r2SCAN": 43.6, "PBEsol": 43.0, "RPBE": 37.1, "r2SCAN+rVV10": 45.4}, {"member": "(1 1 0)", "r2SCAN": 36.7, "PBEsol": 36.8, "RPBE": 31.4, "r2SCAN+rVV10": 38.4}, {"member": "(1 1 1)", "note": "From either of two starts, a single point for PBEsol's value kept under half the moments of the state that it repeats, so it may be another magnetic state's. From either of two starts, a single point for RPBE's value kept under half the moments of the state that it repeats, so it may be another magnetic state's. r²SCAN gave the host's atoms at the faces moments of up to 0.24 μB, though the crystal isn't a magnet. It tends to overstate metals' magnetism.", "r2SCAN": 38.6, "PBEsol": 39.0, "RPBE": 33.3, "r2SCAN+rVV10": 40.4}], "agreement": {"margin": 0.3, "all methods": {"on_each_member's_sign": {"agree": 3, "disagree": 0}, "on_each_pair's_order": {"agree": 3, "disagree": 0}}, "PBEsol against r2SCAN": {"on_each_member's_sign": {"agree": 3, "disagree": 0}, "on_each_pair's_order": {"agree": 3, "disagree": 0}, "mean_difference": -0.0333, "mean_absolute_difference_as_percent_of_the_mean_size": 0.9, "mean_absolute_difference_in_changes_between_members_as_percent_of_their_mean_size": 14.5}, "RPBE against r2SCAN": {"on_each_member's_sign": {"agree": 3, "disagree": 0}, "on_each_pair's_order": {"agree": 3, "disagree": 0}, "mean_difference": -5.7, "mean_absolute_difference_as_percent_of_the_mean_size": 14.4, "mean_absolute_difference_in_changes_between_members_as_percent_of_their_mean_size": 17.4}, "r2SCAN+rVV10 against r2SCAN": {"on_each_member's_sign": {"agree": 3, "disagree": 0}, "on_each_pair's_order": {"agree": 3, "disagree": 0}, "mean_difference": 1.77, "mean_absolute_difference_as_percent_of_the_mean_size": 4.5, "mean_absolute_difference_in_changes_between_members_as_percent_of_their_mean_size": 1.4}}}, {"quantity": "Griffith's toughness at its least, in MPa√m", "methods_and_checks": ["The work of separation is the energy to part the crystal at a cut, per unit area, and so is the sum of the two new faces' energies. The rigid one moves the two sides apart with no atom relaxed, and the traction is its slope with the opening. r²SCAN relaxed a member in VASP 6.6.1 (a patched build), and any other functional is a single point on its structures, strained to its own lattice but for HSE06 and r²SCAN+rVV10. The main method missed its check against published measurements, most of them taken from abstracts or at second hand: Griffith's toughness was off by 64% (1.3 MPa√m) at the median of 12 measured planes of metallic crystals, and too low in 9, as plastic flow adds to the real one, and the order was right in 60% of the pairs whose measurements differ by over 30%. The plane of lowest toughness was one that is seen to cleave most readily in 36 of 47 crystals."], "members": [{"member": "(1 0 0)", "note": "From either of two starts, a single point for PBEsol's value kept under half the moments of the state that it repeats, so it may be another magnetic state's. r²SCAN gave the host's atoms at the faces moments of up to 0.76 μB, though the crystal isn't a magnet. It tends to overstate metals' magnetism.", "r2SCAN": 1.43}, {"member": "(1 1 0)", "r2SCAN": 1.32}, {"member": "(1 1 1)", "note": "From either of two starts, a single point for PBEsol's value kept under half the moments of the state that it repeats, so it may be another magnetic state's. From either of two starts, a single point for RPBE's value kept under half the moments of the state that it repeats, so it may be another magnetic state's. r²SCAN gave the host's atoms at the faces moments of up to 0.24 μB, though the crystal isn't a magnet. It tends to overstate metals' magnetism.", "r2SCAN": 1.41}]}]}